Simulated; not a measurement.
{"formula": "SbOF3", "space_group": "P-1", "property": "point defect", "of": {"defect": "O vacancy", "site": ["O", "2i", 0.1288, 0.8903, 0.3969]}, "method": {"name": "r²SCAN+rVV10 supercell at one k-point, searched from several starting structures in PBEsol, corrected for its size, and set against HSE06's band edges", "program": "VASP 6.6.1, with our DFT code for the band edges and the permittivity, and pydefect 0.10.1 for the correction", "known_error": "Seven anion vacancies' levels were 0.6 eV from measured ones on average; formation energies were 0.5 eV off for Schottky and Frenkel pairs, nearly all in halides, and a like calculation of neutral oxygen vacancies was 0.8 eV off."}, "notes": ["Charges from +2 to −2 were calculated, in a supercell of 60 atoms whose images lie 9.6 Å apart. There, at one mean-value k-point, away from Γ, VASP relaxed 17 defect structures with PBEsol, and then, with r²SCAN+rVV10, the best at each charge that the defect held. A relaxation stops, often at its first step in the second functional, once it is predicted to gain under 4 meV more in the first or 8 meV in the second, and that gain is counted. One that runs out of steps may have up to 50 meV left. The size correction (after Kumagai and Oba) uses a static permittivity of 2.9 to 7.2 by axis. Of two sites it is on the one that is lowest at a charge of +2, by 0.44 eV in PBEsol. Its other charges were started only there, and on another site its levels may differ.", "Only the nearest neighbours are listed, so longer bonds may be left out.", "The remaining notes are on the crystal's structure and ground state.", "The gap of a halide in r²SCAN+rVV10 is typically 25 to 35% too narrow, by our tests."], "caution": "Some of these results are doubtful; see the notes after them.", "structure": {"cell": {"a": 5.428, "b": 7.787, "c": 8.277, "alpha": 95.44, "beta": 115.02, "gamma": 100.42}, "sites": [["Sb", "2i", 0.0284, 0.0281, 0.2103], ["Sb", "2i", 0.0877, 0.3159, 0.5736], ["O", "2i", 0.0314, 0.7688, 0.6785], ["O", "2i", 0.1288, 0.8903, 0.3969], ["F", "2i", 0.0641, 0.8587, 0.0159], ["F", "2i", 0.184, 0.4475, 0.8003], ["F", "2i", 0.2336, 0.559, 0.5192], ["F", "2i", 0.3437, 0.1038, 0.9061], ["F", "2i", 0.4011, 0.1293, 0.2699], ["F", "2i", 0.4458, 0.2766, 0.6463]], "relaxed_in": "r²SCAN+rVV10", "starting_structure": "a calculated one from the Alexandria database"}, "values": {"stable_charges": null, "transition_levels": null, "formation_energy_with_fermi_level_at_valence_band_top_eV": null, "formation_energy_with_fermi_level_in_mid_gap_eV": null}, "ground_state": {"method": "r²SCAN+rVV10", "program": "our DFT code", "energy_above_hull_meV_per_atom": 33, "magnetic_order": "none"}, "notes_on_the_results": {"notes": ["The band edges are HSE06's, by our DFT code, 4.9 eV apart. Aligned by the mean electrostatic potential, HSE06's valence-band top lies 0.96 eV below r²SCAN+rVV10's, and its conduction-band bottom 0.39 eV above r²SCAN+rVV10's, whose gap is 3.55 eV with the supercell's settings. These values leave out spin–orbit coupling, which hardly changes the ground state's gap. Unless it is said below, a deep level stays put while those edges move, so its depth changes by that edge's shift.", "The defect's levels aren't settled, since at a charge of −2 the whole cell rearranged. Started from the same rearrangement, the perfect supercell gains nothing that matters in PBEsol, so the rearrangement is the defect's own, and reaches too far for this cell.", "The study goes on without counting those runs of the defect, so none of the numbers below is settled. As the Fermi level rises through the gap, the defect's charge goes from +2 to 0. (+2/0) lies 1.69 eV above the valence-band top and 3.20 eV below the conduction-band bottom. It takes more than one electron at once (negative U), and there the charge +1 lies 0.11 eV higher.", "At a charge of +2, one F atom nearby moves 2.5 Å, into the empty site, and then has 2 Sb at 1.99 to 2.12 Å. At a charge of 0, one F atom nearby moves 2.7 Å, into the empty site, and then has 1 Sb at 1.88 Å, while one other F atom moves 2.5 Å away from the site.", "Formation energy, not settled: 0.91 eV with the Fermi level in mid-gap (−2.48 eV at the valence-band top and 0.91 eV at the conduction-band bottom), with a chemical potential, counted from the element at 0 K, of −0.47 eV for O, in equilibrium with solid SbF₅ (structure by analogy), solid SbO₂F from our own calculations and solid Sb₇F₂₉ from the Materials Project. By these energies the crystal can't form from F₂ and O₂ at 1000 K and 1 bar (−1.09 eV for F and −1.10 eV for O), so, of the growths that its competing phases allow, the one that needs the least of those gases is taken, whether or not it is the best. Where the energy is below zero, the defect would form until it had moved the Fermi level. These energies put the crystal 33 meV per atom above its competing phases of other formulas, so it is taken as level with them, which narrows the chemical potentials' range or fixes them.", "At a charge of +2 the defect can capture an electron from the conduction-band bottom, which frees 3.09 eV. Its luminescence isn't settled, since its levels aren't, so these numbers are only for information. The atoms then rearrange, by 15.2 amu^½ Å in mass-weighted distance, and give 1.77 eV to phonons, so the emission peaks at 1.32 eV. Of that relaxation, 0.44 eV is the correction for the cell's size, mostly for the ions' polarisation beyond it. The motion and its forces are only those within the cell. An atom moves by 1.5 Å or more, so that distance is too long if a like site lies nearer. By the forces that set off that motion, the phonons' mean energy is 39 meV, and so the Huang–Rhys factor is 45. That makes the band 0.62 eV wide at half its height in the cold, and 0.78 eV at 300 K. The two states' parabolas cross 0.25 eV up, which is the classical barrier to capture without light. Any error in HSE06's gap passes into these energies. This capture is at the level (+2/+1), 1.81 eV above the valence-band top and 3.09 eV below the conduction-band bottom. That isn't among the levels above, since the state at a charge of +1 misses being stable by 0.11 eV where it comes nearest. In that state, with one unpaired electron and 77% of the atoms' spin on one Sb, one O and one F, one F atom nearby moves 2.7 Å, into the empty site, and then has 1 Sb at 1.89 Å, while one other F atom moves 2.3 Å away from the site.", "At a charge of −2 at least one starting structure didn't settle, or rearranged the whole cell, and is left out.", "These further numbers aren't settled. Another state at a charge of −2 isn't counted, since the whole cell rearranged. If it is counted, then by r²SCAN+rVV10's own states, at +2, +1, 0, −1 and −2, (0/−2) lies 0.17 eV below the conduction-band bottom.", "The remaining notes are on the crystal's structure and ground state.", "The crystal's relaxation moved far from the starting structure.", "Another structure of this formula, one built by analogy with a form of IOF₃, in space group P2_12_12_1, whose strongest bonds, judged by their lengths, form a three-dimensional network, lies 27 meV per atom below the crystal."]}, "run_times": {"this_property": ["Our DFT code, r²SCAN single point (20 atoms, 40 k-points): 17 s on 4 vCPUs (AMD EPYC).", "Our DFT code, r²SCAN single point (20 atoms, 140 k-points): 16 s on 16 vCPUs (AMD EPYC).", "Our DFT code, r²SCAN single point with band energies, 2 runs (20 atoms, 40 k-points): 8 s (bands at 14 k-points) and 24 s (bands at 128 k-points) on 16 vCPUs (AMD EPYC).", "Our DFT code, HSE06 single point with band energies (20 atoms, 18 k-points, bands at 1 k-point): 51 s on 16 vCPUs (AMD EPYC).", "Our DFT code, r²SCAN single point with band energies (20 atoms, 72 k-points, bands at 4 k-points): 8 s on 16 vCPUs (AMD EPYC).", "Our DFT code, r²SCAN DFPT Γ-point phonons, permittivity and Born charges with their ground state (20 atoms, 40 k-points, further k-points of its own for the field's response): 82 s on 16 vCPUs (Intel Xeon).", "pydefect, finite-size charge corrections, 19 runs: 2 to 3 s each on 4 vCPUs, summing to 42 s.", "Its runs, timed or not, include those on the perfect crystal, and any on an element, but not those behind its hull of competing phases."]}}